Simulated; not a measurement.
{"formula": "CdGaCl5", "space_group": "C2/c", "property": "Bader charges", "method": {"name": "r²SCAN+rVV10, with Bader's analysis of the density", "program": "our DFT code", "known_error": "In our tests on over 100 crystals, our DFT code's and VASP's mean charges of an element differed by 0.01 e in the median, and by about 0.3 e at most, in perchlorates, where our DFT code's match a calculation with all the electrons."}, "notes": ["A Bader charge is not an oxidation state: in a salt it's usually smaller, and in an alloy it also counts how the atoms share the space.", "Our own script averages the atoms' charges, and gives any maximum of the density on a bond between two like atoms of a non-metal or metalloid to those atoms.", "The remaining notes are on the crystal's structure and ground state.", "The gap of a halide in r²SCAN+rVV10 is typically 25 to 35% too narrow, by our tests."], "values": {"mean_charges_e": {"Cd": 1.25, "Ga": 1.66, "Cl": -0.58}, "mean_basin_volumes_Å3": {"Cd": 16.3, "Ga": 11.0, "Cl": 32.3}}, "structure": {"cell": {"a": 9.785, "b": 9.332, "c": 9.459, "beta": 117.84}, "sites": [["Cd", "4a", 0, 0, 0], ["Ga", "4e", 0, 0.4108, 0.25], ["Cl", "4e", 0, 0.9124, 0.25], ["Cl", "8f", 0.0247, 0.2864, 0.4557], ["Cl", "8f", 0.1972, 0.4419, 0.8374]], "relaxed_in": "r²SCAN+rVV10", "starting_structure": "a calculated one from the Alexandria database"}, "ground_state": {"method": "r²SCAN+rVV10", "program": "our DFT code", "energy_above_hull_meV_per_atom": 52, "magnetic_order": "none"}, "run_times": {"this_property": ["Our DFT code, r²SCAN+rVV10 single point with Bader charges (14 atoms, 128 k-points): 8 s on 16 vCPUs (AMD EPYC)."]}}